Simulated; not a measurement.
{"formula": "CdThI6", "space_group": "P-31m", "property": "Bader charges", "method": {"name": "r²SCAN+rVV10, with Bader's analysis of the density", "program": "our DFT code", "known_error": "In our tests on over 100 crystals, our DFT code's and VASP's mean charges of an element differed by 0.01 e in the median, and by about 0.3 e at most, in perchlorates, where our DFT code's match a calculation with all the electrons."}, "notes": ["A Bader charge is not an oxidation state: in a salt it's usually smaller, and in an alloy it also counts how the atoms share the space.", "Our own script averages the atoms' charges, and gives any maximum of the density on a bond between two like atoms of a non-metal or metalloid to those atoms.", "The values leave out spin–orbit coupling.", "The remaining notes are on the crystal's structure and ground state.", "The gap of a halide in r²SCAN+rVV10 is typically 25 to 35% too narrow, by our tests."], "values": {"mean_charges_e": {"Cd": 0.85, "Th": 2.22, "I": -0.51}, "mean_basin_volumes_Å3": {"Cd": 18.6, "Th": 22.7, "I": 49.6}}, "structure": {"cell": {"a": 7.355, "c": 7.304}, "sites": [["Cd", "1a", 0, 0, 0], ["Th", "1b", 0, 0, 0.5], ["I", "6k", 0.3308, 0, 0.2428]], "relaxed_in": "r²SCAN+rVV10", "starting_structure": "a calculated one from the Alexandria database"}, "ground_state": {"method": "r²SCAN+rVV10", "program": "our DFT code", "energy_above_hull_meV_per_atom": 40, "magnetic_order": "none"}, "notes_on_the_results": {"notes": ["The remaining notes are on the crystal's structure and ground state.", "The crystal's relaxation began in space group C2/m with 8 atoms in the primitive cell, and ended within 0.03 Å of the higher symmetry of space group P-31m."]}, "run_times": {"this_property": ["Our DFT code, r²SCAN+rVV10 single point with Bader charges (8 atoms, 5×5×5 k-mesh): 60 s on 4 vCPUs (Intel Xeon)."]}}